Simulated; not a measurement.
{"formula": "NaLi2In6", "space_group": "Immm", "property": "orbital make-up of the electronic states", "method": {"name": "r²SCAN, with Löwdin's projections of the states", "program": "our DFT code", "known_error": "In our tests on 61 crystals, our DFT code and VASP agreed within 0.05 eV on a centre and 1 point on a share nine times in ten, but another choice of orbitals often changes a share by 10 to 60% of itself, and typically moves a centre by 0.1 eV, or by 0.3 for an early metal's d and 0.7 for a metal's p."}, "notes": ["Our DFT code projects the states on free atoms' orbitals, made orthogonal by Löwdin's method, and our own script averages over energy, so counts and shares are approximate.", "A shell's centre is the mean energy of the middle 80% of its filled states, over all its element's atoms, and its marks are the means around their 10% and 90% points. Its count includes its share of the bonds, so a formally empty shell has one too.", "Energies are from the Fermi level, and states are counted down to −17 eV. A shell may have gaps between its marks, so its centre is a mean and needn't be a level. Weight in a distant band can pull a mark far out, and the centre too.", "Densities of states are of both spins, and are converged to about 5%, except beside narrow peaks and in dips. Those at the Fermi level are averaged over about 0.1 eV, so beside a steep edge they take in its tail.", "The rest of the states lies in shells that aren't named, such as most elements' outer s, or in no orbital, as between the atoms. Most metals' empty p shells aren't projected on, so their neighbours' counts and shares take in part of that weight.", "These states are calculated without spin–orbit coupling, which would split In 5p."], "structure": {"cell": {"a": 3.592, "b": 8.392, "c": 14.338}, "sites": [["Na", "2a", 0, 0, 0], ["Li", "4j", 0.5, 0, 0.3616], ["In", "4h", 0, 0.1702, 0.5], ["In", "8l", 0, 0.3261, 0.321]], "relaxed_in": "r²SCAN", "starting_structure": "a calculated one from the Alexandria database"}, "values": {"filled_shells": {"In 5s": {"electrons_per_atom": 1.1, "centre_eV": -5.76, "lower_mark_eV": -8.2, "upper_mark_eV": -2.3}, "In 5p": {"electrons_per_atom": 2.2, "centre_eV": -2.76, "lower_mark_eV": -6.7, "upper_mark_eV": -0.6}}, "states_at_the_fermi_level_per_eV_per_atom": 0.25, "mean_states_per_eV_per_atom_in_ranges_from_the_fermi_level": {"−1.5 to 0 eV": 0.33, "−0.3 to 0 eV": 0.28, "0 to 0.3 eV": 0.25, "0 to 1.5 eV": 0.32}, "shares_at_the_fermi_level_percent": {"In 5p": 87, "In 5s": 9, "the rest": 4}, "states_at_the_fermi_level_per_eV_per_atom_of_its_element": {"In 5s": 0.032, "In 5p": 0.32}}, "ground_state": {"method": "r²SCAN", "program": "our DFT code", "energy_above_hull_meV_per_atom": 19, "magnetic_order": "none"}, "notes_on_the_results": {"notes": ["Within 1.5 eV of the Fermi level the density of states, per eV and atom and averaged over about 0.1 eV, is highest (0.46) at +1.35 eV. Within 1.5 eV of the Fermi level it is lowest (0.24) at +0.10 eV."]}, "run_times": {"this_property": ["Our DFT code, r²SCAN single point with density of states (9 atoms, 10×10×10 k-mesh, 19×19×19 k-mesh for the density of states): 67 s on 16 vCPUs (Intel Xeon)."]}}